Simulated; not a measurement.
{"formula": "Cs2U4Nb4O23", "space_group": "Cm", "property": "orbital make-up of the electronic states", "method": {"name": "r²SCAN, with Löwdin's projections of the states", "program": "our DFT code", "known_error": "In our tests on 61 crystals, our DFT code and VASP agreed within 0.05 eV on a centre and 1 point on a share nine times in ten, but another choice of orbitals often changes a share by 10 to 60% of itself, and typically moves a centre by 0.1 eV, or by 0.3 for an early metal's d and 0.7 for a metal's p."}, "notes": ["Our DFT code projects the states on free atoms' orbitals, made orthogonal by Löwdin's method, and our own script averages over energy, so counts and shares are approximate.", "A shell's centre is the mean energy of the middle 80% of its filled states, over all its element's atoms, and its marks are the means around their 10% and 90% points. Its count includes its share of the bonds, so a formally empty shell has one too.", "What a shell has below the lowest energy that is counted, as in the 2s bands of N, O and F, is left out, so its count can be short.", "Energies are from the valence-band top, and states are counted down to −12 eV, or −17 for Cs 5p. A shell may have gaps between its marks, so its centre is a mean and needn't be a level. Weight in a distant band can pull a mark far out, and the centre too.", "In reality the 5f states of U are much changed by spin–orbit coupling and by correlation, which are left out, so their figures are only a rough guide.", "The shares of the highest filled and the lowest empty state are means over any states that are degenerate with them. Those within 0.3 eV can differ, since a flatter band nearby can outweigh that state.", "The rest of the states lies in shells that aren't named, such as most elements' outer s, or in no orbital, as between the atoms. Most metals' empty p shells aren't projected on, so their neighbours' counts and shares take in part of that weight.", "The empty d shell of Cs isn't projected on, so the other atoms' shares take in part of that weight.", "The d shell of U is wide enough to take in part of the neighbours' states, so its weight in the filled states can be too high.", "These states are calculated without spin–orbit coupling, which would split Cs 5p.", "The remaining notes are on the crystal's structure and ground state.", "Where empty 5f levels set the gap, that in r²SCAN can be far narrower than a hybrid functional's, and we haven't tested it against measurement.", "With spin–orbit coupling a gap in r²SCAN is usually too narrow, so it needn't be nearer the real one than the gap without."], "caution": "The crystal's structure or ground state is in some doubt; see the notes after the results.", "structure": {"cell": {"a": 10.795, "b": 13.783, "c": 7.68, "beta": 90.35}, "sites": [["Cs", "2a", 0, 0, 0], ["Cs", "2a", 0.0274, 0, 0.498], ["U", "4b", 0.2328, 0.2708, 0.261], ["U", "4b", 0.2753, 0.2449, 0.7406], ["Nb", "4b", 0.4979, 0.1104, 0.5016], ["Nb", "4b", 0.4981, 0.1347, 0.0014], ["O", "2a", 0.3966, 0, 0.4286], ["O", "2a", 0.4688, 0, 0.0048], ["O", "2a", 0.5948, 0, 0.5844], ["O", "4b", 0.0451, 0.3658, 0.2521], ["O", "4b", 0.1416, 0.1614, 0.2429], ["O", "4b", 0.1473, 0.3045, 0.5309], ["O", "4b", 0.1551, 0.3127, 0.966], ["O", "4b", 0.1823, 0.1367, 0.7552], ["O", "4b", 0.3246, 0.3797, 0.2667], ["O", "4b", 0.3546, 0.2007, 0.4691], ["O", "4b", 0.3625, 0.215, 0.0356], ["O", "4b", 0.3696, 0.3529, 0.7376], ["O", "4b", 0.455, 0.142, 0.7509]], "relaxed_in": "r²SCAN", "starting_structure": "a calculated one from the Materials Project"}, "values": {"filled_shells": {"Cs 5p": {"electrons_per_atom": 6.0, "centre_eV": -6.22, "lower_mark_eV": -6.7, "upper_mark_eV": -5.6}, "U 6d": {"electrons_per_atom": 1.6, "centre_eV": -3.31, "lower_mark_eV": -4.5, "upper_mark_eV": -2.2}, "U 5f": {"electrons_per_atom": 2.6, "centre_eV": -1.83, "lower_mark_eV": -3.3, "upper_mark_eV": -0.5}, "Nb 4d": {"electrons_per_atom": 2.5, "centre_eV": -3.88, "lower_mark_eV": -5.1, "upper_mark_eV": -1.9}, "O 2p": {"electrons_per_atom": 4.6, "centre_eV": -2.42, "lower_mark_eV": -4.4, "upper_mark_eV": -0.8}}, "shares_within_0.3_eV_of_the_valence_band_top_percent": {"O 2p": 71, "U 5f": 20, "Nb 4d": 1, "the rest": 8}, "shares_within_0.3_eV_of_the_conduction_band_bottom_percent": {"U 5f": 94, "Nb 4d": 3, "O 2p": 2, "the rest": 1}, "shares_of_the_highest_filled_state_percent": {"O 2p": 72, "U 5f": 19, "the rest": 8}, "shares_of_the_lowest_empty_state_percent": {"U 5f": 79, "Nb 4d": 16, "O 2p": 4, "the rest": 1}}, "ground_state": {"method": "r²SCAN", "program": "our DFT code", "energy_above_hull_meV_per_atom": 0, "magnetic_order": "none"}, "notes_on_the_results": {"notes": ["The highest energy at which Cs 5p holds most of the states is −5.65 eV, and the next band begins 0.05 eV above that.", "The remaining notes are on the crystal's structure and ground state.", "The ground state's band edges weren't searched for again with spin–orbit coupling, so its gap with that may be too wide."]}, "run_times": {"this_property": ["Our DFT code, r²SCAN single point with density of states (33 atoms, 36 k-points, 392-point k-mesh for the density of states): 6.2 min on 16 vCPUs (Intel Xeon)."]}}